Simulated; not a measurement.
{"formula": "Ce2NdY3N6", "space_group": "C2/m", "property": "relaxed structure and formation energy", "method": {"name": "r²SCAN", "program": "our DFT code", "known_error": "On compounds of trivalent lanthanides with 4f in the core in our tests, it missed measured volumes by 1.5% and five formation enthalpies by 0.1 eV per atom on average. Its competing phases and elements may have used any of our builds. Put on one zero, their energies agreed within 0.13 meV per atom in nine of ten, but about one magnetic run in fifty ended in another state."}, "notes": ["A learned potential took the relaxation's first steps, and DFT finished it. No distortion of lower symmetry was looked for, except any that an order of spins or orbitals brings, so the crystal may be unstable against one.", "The hull is built from a list of measured and predicted phases of these elements, in the same method. Most of those were relaxed by a learned potential and then loosely by DFT, which in a few left the potential's cell as it was.", "The states at the Fermi level are averaged over about 0.1 eV.", "A label such as Y1 counts that element's sites, in the structure's order.", "Our list of phases has no other structure of this formula, so none was compared.", "Nd is calculated as trivalent, with its 4f electrons held in the core, so their moment and levels are left out. Its PAW file is pslibrary's, regenerated with an added f projector that was set by agreement with VASP.", "Holding 4f in the core leaves false steps in formation energy from one lanthanide to the next. The energy above the hull mostly cancels these steps. r²SCAN leaves the 4f electron of trivalent Ce at the Fermi level, which can make an insulator a metal. A partly filled 4f shell has several states in r²SCAN, and a calculation can end in one that is up to 0.1 eV per atom above the lowest. A frozen 4f shell overstates the lanthanides' contraction.", "r²SCAN can give a metal moments that are too large, or that the real one lacks, and can choose the wrong order.", "The moment on Ce is the spin alone, without the orbital moment, which opposes the spin and is usually larger."], "caution": "Some of these results are doubtful; see the notes after them.", "structure": {"cell": {"a": 6.117, "b": 10.596, "c": 6.131, "beta": 109.43}, "sites": [["Ce", "4g", 0, 0.3333, 0], ["Nd", "2a", 0, 0, 0], ["Y", "2d", 0, 0.5, 0.5], ["Y", "4h", 0, 0.167, 0.5], ["N", "4i", 0.2539, 0, 0.7418], ["N", "8j", 0.2447, 0.3298, 0.7445]], "relaxed_in": "r²SCAN", "before_relaxation": {"source": "a calculated one from the Alexandria database", "space_group": "C2/m", "cell": {"a": 6.124, "b": 10.61, "c": 6.12, "beta": 109.48}, "sites": [["Ce", "4g", 0, 0.3332, 0], ["Nd", "2a", 0, 0, 0], ["Y", "2d", 0, 0.5, 0.5], ["Y", "4h", 0, 0.1669, 0.5], ["N", "4i", 0.2579, 0, 0.7457], ["N", "8j", 0.2446, 0.3284, 0.7483]]}}, "values": {"formation_energy_eV_per_atom": -1.801, "energy_above_hull_meV_per_atom": 16, "band_gap_eV": 0.0, "states_at_fermi_level_per_eV_per_atom": 0.34, "unenhanced_sommerfeld_coefficient_mJ_per_K2_per_mol_of_atoms": 0.79, "density_g_per_cm3": 6.87, "volume_Å3_per_atom": 15.61, "magnetic_order_without_the_4f_moments_of_Nd": "antiferromagnetic", "kind_of_order_is_decided_in_this_method": false, "net_moment_without_the_4f_moments_of_Nd_μB_per_formula_unit": 0.0, "dimensions_of_bonding": 3, "is_polar": false, "nearest_neighbours_Å": {"Y–N": 2.44, "Ce–N": 2.5, "Nd–N": 2.55}, "neighbours": {"Ce": "6 N (4 at 2.50 and 2 at 2.51 Å), 3 Ce at 3.53 Å, 3 Nd at 3.53 Å and 6 Y at 3.54 Å [CeN₆ octahedron]", "Nd": "6 N (4 at 2.55 and 2 at 2.56 Å), 6 Ce at 3.53 Å and 6 Y at 3.54 Å [NdN₆ octahedron]", "Y1": "6 N (2 at 2.44 and 4 at 2.50 Å), 6 Y at 3.53 Å, 2 Nd at 3.54 Å and 4 Ce at 3.54 Å [YN₆ octahedron]", "Y2": "6 N (2 at 2.44, 2 at 2.49 and 2 at 2.50 Å), 6 Y (5 at 3.53 and 1 at 3.54 Å), 4 Ce at 3.54 Å and 2 Nd at 3.54 Å [YN₆ octahedron]", "N1": "3 Y (1 at 2.44 and 2 at 2.49 Å), 2 Ce at 2.51 Å and 1 Nd at 2.56 Å", "N2": "3 Y (1 at 2.44 and 2 at 2.50 Å), 2 Ce at 2.50 Å and 1 Nd at 2.55 Å"}, "lowest_mixture_of_other_formulas": [{"formula": "YN", "space_group": "Fm-3m", "share_of_atoms": 0.5, "formation_energy_eV_per_atom": -1.959, "structure_is_from": "the Materials Project"}, {"formula": "Ce5NdN6", "space_group": "C2/m", "share_of_atoms": 0.25, "formation_energy_eV_per_atom": -1.686, "structure_is_from": "Alexandria"}, {"formula": "CeNdN2", "space_group": "R-3m", "share_of_atoms": 0.25, "formation_energy_eV_per_atom": -1.664, "structure_is_from": "the Materials Project"}], "energy_above_that_mixture_meV_per_atom": 16}, "notes_on_the_results": {"notes": ["Through its 6 N, Ce shares edges with 3 Ce, 3 Nd and 6 Y, and corners with 6 Y. Through its 6 N, Nd shares edges with 6 Ce and 6 Y, and corners with 6 Y. Through its 6 N, each Y shares edges with 4 Ce, 2 Nd and 6 Y, and corners with 4 Ce and 2 Nd.", "The formation energy is relative to fcc Ce, double hcp Nd, hcp Y (ferromagnetic in r²SCAN, unlike the real metal; the moments lower that metal by about 40 meV per Y atom) and N₂ molecules.", "The magnetic order is undecided, since the lowest states are too close to rank with confidence."]}, "run_times": {"relaxation_and_ground_state": ["The learned potential PET-OMat, first guess at the structure, which DFT may not use (12 atoms): 9 s on 4 vCPUs (AMD EPYC).", "Our DFT code, r²SCAN single point, 2 runs (12 atoms): 15 s (60 k-points, spin-polarised) and 19 s (192 k-points, light settings) on 4 vCPUs (Intel Xeon).", "Our DFT code, r²SCAN single point, 16 runs (spin-polarised): from 13 s (12 atoms, 192 k-points, light settings) to 3.0 min (48 atoms, 48 k-points, light settings) on 16 vCPUs (Intel Xeon), summing to 12 min.", "Our DFT code, r²SCAN relaxation (12 atoms, 6×6×6 k-mesh, spin-polarised, 6 steps): 27 s on 16 vCPUs (Intel Xeon).", "Our DFT code, r²SCAN single point with band energies (24 atoms, 256 k-points, bands at 192 k-points, spin-polarised): 1.8 min on 16 vCPUs (Intel Xeon).", "Together these used 4.0 vCPU-hours."]}}